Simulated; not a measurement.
{"property": "hyperfine couplings of a paramagnetic defect, as ESR and ENDOR would see them", "host": "wurtzite AlN", "formula": "AlN", "defect": "Cr on a site of Al", "symbol": "Cr_Al", "charge": 1, "spin_S": "1", "method": "Every coupling is calculated by DFT, and not measured, in the plane-wave PAW program VASP 6.6.1 (a patched build), with the tensors as in Szász, Hornos, Marsman and Gali (Phys. Rev. B 88, 075202). Each is under its method's name: the screened hybrid HSE06; DD-PBE0, an unscreened hybrid with a share of 1/ε∞ = 0.236 of exact exchange (with ε∞ from r²SCAN in our DFT code); the meta-GGA r²SCAN; or the GGA PBEsol. With less exact exchange a trapped carrier tends to spread further. The cell has 160 sites, on r²SCAN's lattice from our DFT code, with the Γ point alone, a cutoff of 400 eV and the PAW files Al_GW, Cr_pv and N. The starting structure and the spin came from an earlier search over sites, shapes and spins, in r²SCAN and HSE06 in our DFT code. HSE06 relaxed it at that spin, aiming at forces under 0.05 eV/Å. Each method was then made self-consistent at that one structure and spin, from HSE06's orbitals. To show the one k-point's error, which is probably smaller in the hybrids, PBEsol was also run on a 2×2×2 Monkhorst–Pack mesh. The contact term includes VASP's perturbative term for the core's polarisation at Cr and N, which VASP finds with a GGA's potential in every method. It leaves out the frozen core's polarisation at Al. No zero-field splitting is given, since this method can't give one for spins on heavier atoms or on separate anions. The calculation is scalar-relativistic, with no spin–orbit coupling, and so has no g shift and no orbital term. It has no vibrations either. Nuclear spins, moments and abundances are from EasySpin's table, after Stone (IAEA INDC(NDS)-0658 and 0650).", "lab_check": "For transition-metal guests' own nuclei, the method missed its check against 28 measured couplings: HSE06's median error in a coupling's size was 39%, with 8 within 30%. DD-PBE0's was 39%, r²SCAN's 51% and PBEsol's 48%. Even the 16 d³ and d⁵ ions of V to Fe, which have little orbital moment, were all too small in size in HSE06, by 30 to 57%. The 5 d⁷ and d⁸ ions of Co, Ni and Cu, whose orbital term is left out, were all too large, by 15 to 216%. For nuclei other than transition-metal guests' own, the method passed its check against 73 measured couplings of 45 centres: HSE06's median error in a coupling's size was 7%, with 65 within 30%. DD-PBE0's was 7%, r²SCAN's 10% and PBEsol's 19%. HSE06's median error in 16 measured quadrupole couplings' sizes was 8%, and 58 of 71 centres had the point group of their source's model. Signs weren't checked, and many of the measured values were read from abstracts or from others' tables. Another 8 measured centres have no finished calculation.", "known_error": "In tests in HSE06 on a few centres, the largest coupling of the atom with the most spin changed by up to 7% in a cell twice as large (5 centres, in SiC, AlN, Si₃N₄ and HfO₂), by up to 3% with a higher cutoff and finer grids (9 centres), and by under 1% when relaxed further (10). In the first two of those tests, weaker couplings changed by up to 11% and 6%. All of those were at the Γ point. For five more centres in smaller cells of InGaZnO₄, In₂O₃ and ZnO, three of them at a mean-value point, the higher cutoff and finer grids changed none by over 4%. In narrower gaps the spin reaches further, and the errors are larger: for Se⁺ in Si, in PBEsol, 512 sites on a mesh changed the nearest Si's coupling by about 20%, and a weaker one by over a factor of two. Each PAW file was tested on a few small radicals or free ions, against all-electron X2C in PySCF in the same functional, with the coupling's operator by our own code. Each isotope below has VASP's error in a for the worst test with s-like spin, and for the worst with pure p or d spin, whose a comes from polarisation alone, where there was such a test. Those errors are percentages of the all-electron HSE06 value, and a positive one lies on the side away from zero. With p or d spin, much of r²SCAN's and PBEsol's difference from HSE06 in a is this error in the core's treatment, so b and the atoms' spins compare the functionals more fairly. The field gradients weren't tested in that way. Quadrupole couplings of B, Zn, Ga, Ge and In may be somewhat off. Searching 47 defects again, with three times the random moves, found a state that was over 0.1 eV lower at 5 of their 154 stable charges (3%), all in oxides.", "definitions": "Couplings are for H = S·A·I, with the state's whole spin S, and include the sign of the isotope's magnetic moment. The isotropic part a is the contact term. The axial part b is half of the dipolar principal value of largest size, so an axial tensor has a + 2b along its axis and a − b across it. At g = 2, 28.0 MHz splits a line by 1 mT. Vzz is the electric field gradient's principal value of largest size, and η is |Vxx − Vyy|/|Vzz|. In the methods other than HSE06, b and Vzz are from the principal values whose axes lie nearest to HSE06's. An atom's spin is the net spin, in electrons, of all the space that is nearer to it than to any other atom, so a vacancy's is shared among its neighbours. The parts by angular momentum are those within its PAW sphere, which misses much of a diffuse orbital and can take in some of a neighbour's. Places are in Å from the defect's middle. They and the axes are in the Cartesian frame of the primitive cell below. A small v is a vacancy.", "notes": ["For Cr in r²SCAN we replaced the core term by that atom's d spin times the ratio of the two in the other methods. ", "Spin lies in the d shell of Cr. Except in high-spin d⁵ and octahedral d³, the missing orbital term can change its couplings by up to a factor of three, or even their sign.", "The quadrupole coupling of Al may be somewhat too small, through its PAW file."], "structure_in_HSE06": {"in_words": "One Cr lies on a 4-fold site of Al, with 4 N at 1.86 to 1.89 Å.", "atoms_as_element_x_y_z_spin": ["Cr 0.00 0.00 0.00 2.00", "N 1.54 -0.89 -0.55 -0.02", "N -1.54 -0.89 -0.55 -0.02", "N 0.00 1.78 -0.55 -0.02", "N 0.00 0.00 1.89 -0.01"]}, "spin_on_all_atoms_by_element": {"HSE06": {"Al": 0.06, "Cr": 2.0, "N": -0.06}, "DD-PBE0": {"Al": 0.06, "Cr": 1.99, "N": -0.05}, "r²SCAN": {"Al": 0.07, "Cr": 1.93, "N": 0.0}, "PBEsol": {"Al": 0.09, "Cr": 1.85, "N": 0.06}, "PBEsol on the mesh": {"Al": 0.09, "Cr": 1.85, "N": 0.07}}, "isotopes": {"⁵³Cr": {"I": "3/2", "γ/2π_MHz/T": -2.411, "Q_barn": -0.15, "natural_abundance_percent": 9.501, "tests_on_radicals": {"with pure d spin": {"all_electron_a_in_HSE06_MHz": 62.9, "VASP's_error_percent": {"HSE06": 1, "r²SCAN": 27, "PBEsol": 7}}}}, "²⁷Al": {"I": "5/2", "γ/2π_MHz/T": 11.103, "Q_barn": 0.1466, "natural_abundance_percent": 100.0, "tests_on_radicals": {"with s-like spin": {"all_electron_a_in_HSE06_MHz": 640, "VASP's_error_percent": {"HSE06": -1, "r²SCAN": -5, "PBEsol": 0}}, "with pure p spin": {"all_electron_a_in_HSE06_MHz": -118, "VASP's_error_percent": {"HSE06": 4, "r²SCAN": 11, "PBEsol": -4}}, "VASP's_error_in_b_in_HSE06_percent": 0}}, "¹⁴N": {"I": "1", "γ/2π_MHz/T": 3.078, "Q_barn": 0.02044, "natural_abundance_percent": 99.632, "tests_on_radicals": {"with s-like spin": {"all_electron_a_in_HSE06_MHz": 127, "VASP's_error_percent": {"HSE06": 2, "r²SCAN": 13, "PBEsol": 5}}, "with pure p spin": {"all_electron_a_in_HSE06_MHz": 26.2, "VASP's_error_percent": {"HSE06": 6, "r²SCAN": 67, "PBEsol": 22}}, "VASP's_error_in_b_in_HSE06_percent": 3}}}, "about_the_shells": "No symmetry was imposed on the runs. The approximate point group has those of the crystal's operations that keep the nearby atoms within 0.07 Å (0.2 Å in a flexible network, if its bonds match), and the main spins and their couplings within 15%, in HSE06 or on a mesh if one was run. Spins and tensors are averaged over it, since the supercell and its k-point often have less symmetry than the defect. Where they split like nuclei by more than that, the group found is too low. A shell is the nuclei of one element that lie about as far from the defect's middle and whose principal values match within about 5% of the largest, by symmetry or by chance. Its values are their mean, and its place, neighbours and axis are those of one of them. Only the defect's own atoms, those with the most spin and the most strongly coupled are given, and none that lies nearly as close to the defect's image in the next cell. The values are for one frozen structure, whose spin can be gathered on fewer atoms than ESR finds. A real centre that hops or tunnels between like distortions shows their average, and one on another of the host's sites may differ.", "approximate_point_group": "C3v", "shells": [{"nucleus": "⁵³Cr", "count": 1, "role": "the defect's own and the one with the most spin in HSE06", "place_Å": "0.00 0.00 0.00", "neighbours": "4 N at 1.86 to 1.89 Å", "spin_on_each_atom": {"HSE06": 2.002, "DD-PBE0": 1.991, "r²SCAN": 1.931, "PBEsol": 1.849, "PBEsol on the mesh": 1.846}, "spin_in_its_sphere_in_HSE06": {"s": 0.02, "p": 0.002, "d": 1.985}, "isotropic_a_MHz": {"HSE06": 19.6, "DD-PBE0": 19.7, "r²SCAN": 14.2, "PBEsol": 20.7, "PBEsol on the mesh": 20.6}, "core's_part_of_a_in_HSE06_MHz": 55.4, "axial_b_MHz": {"HSE06": -2.53, "DD-PBE0": -2.54, "r²SCAN": -2.4, "PBEsol": -2.52, "PBEsol on the mesh": -2.57}, "principal_values_in_HSE06_MHz": [22.1, 22.1, 14.5], "axis_of_b_in_HSE06": "0.00 0.00 1.00", "quadrupole_coupling_eQVzz/h_MHz": {"HSE06": -0.28, "DD-PBE0": -0.33, "r²SCAN": -0.81, "PBEsol": -0.48, "PBEsol on the mesh": -0.26}}, {"nucleus": "²⁷Al", "count": 3, "place_Å": "-1.56 -0.90 -2.49", "from_the_nearest_atom_with_the_most_spin_Å": 3.07, "neighbours": "4 N at 1.87 to 1.94 Å", "spin_on_each_atom": {"HSE06": 0.005, "DD-PBE0": 0.005, "r²SCAN": 0.006, "PBEsol": 0.006, "PBEsol on the mesh": 0.006}, "spin_in_its_sphere_in_HSE06": {"s": 0.002, "p": 0.003, "d": 0.001}, "isotropic_a_MHz": {"HSE06": 7.95, "DD-PBE0": 8.07, "r²SCAN": 9.04, "PBEsol": 10.0, "PBEsol on the mesh": 10.0}, "axial_b_MHz": {"HSE06": 1.06, "DD-PBE0": 1.06, "r²SCAN": 1.07, "PBEsol": 1.11, "PBEsol on the mesh": 1.12}, "principal_values_in_HSE06_MHz": [10.1, 7.02, 6.76], "axis_of_b_in_HSE06": "0.31 0.18 0.94", "quadrupole_coupling_eQVzz/h_MHz": {"HSE06": 6.37, "DD-PBE0": 6.37, "r²SCAN": 6.17, "PBEsol": 6.19, "PBEsol on the mesh": 6.15}, "η_in_HSE06": 0.15}, {"nucleus": "²⁷Al", "count": 6, "place_Å": "-1.58 2.71 0.05", "from_the_nearest_atom_with_the_most_spin_Å": 3.13, "neighbours": "4 N at 1.88 to 1.93 Å", "spin_on_each_atom": {"HSE06": 0.005, "DD-PBE0": 0.005, "r²SCAN": 0.006, "PBEsol": 0.007, "PBEsol on the mesh": 0.007}, "spin_in_its_sphere_in_HSE06": {"s": 0.002, "p": 0.003}, "isotropic_a_MHz": {"HSE06": 7.31, "DD-PBE0": 7.4, "r²SCAN": 8.34, "PBEsol": 9.14, "PBEsol on the mesh": 8.53}, "axial_b_MHz": {"HSE06": 0.95, "DD-PBE0": 0.95, "r²SCAN": 0.96, "PBEsol": 0.99, "PBEsol on the mesh": 1.0}, "principal_values_in_HSE06_MHz": [9.2, 6.43, 6.29], "axis_of_b_in_HSE06": "-0.67 0.73 0.13", "quadrupole_coupling_eQVzz/h_MHz": {"HSE06": 4.12, "DD-PBE0": 4.12, "r²SCAN": 3.95, "PBEsol": 3.99, "PBEsol on the mesh": 3.97}, "η_in_HSE06": 0.58}, {"nucleus": "²⁷Al", "count": 3, "place_Å": "0.00 1.82 2.52", "from_the_nearest_atom_with_the_most_spin_Å": 3.11, "neighbours": "4 N at 1.88 to 1.93 Å", "spin_on_each_atom": {"HSE06": 0.005, "DD-PBE0": 0.005, "r²SCAN": 0.006, "PBEsol": 0.007, "PBEsol on the mesh": 0.007}, "spin_in_its_sphere_in_HSE06": {"s": 0.001, "p": 0.002, "d": 0.001}, "isotropic_a_MHz": {"HSE06": 5.49, "DD-PBE0": 5.54, "r²SCAN": 6.05, "PBEsol": 6.27, "PBEsol on the mesh": 6.42}, "axial_b_MHz": {"HSE06": 0.9, "DD-PBE0": 0.91, "r²SCAN": 0.9, "PBEsol": 0.93, "PBEsol on the mesh": 0.93}, "principal_values_in_HSE06_MHz": [7.3, 4.7, 4.47], "axis_of_b_in_HSE06": "0.00 0.80 0.60", "quadrupole_coupling_eQVzz/h_MHz": {"HSE06": 3.63, "DD-PBE0": 3.64, "r²SCAN": 3.5, "PBEsol": 3.6, "PBEsol on the mesh": 3.6}, "η_in_HSE06": 0.6}, {"nucleus": "¹⁴N", "count": 3, "place_Å": "-1.54 -0.89 -0.55", "from_the_nearest_atom_with_the_most_spin_Å": 1.86, "neighbours": "1 Cr at 1.86 Å and 3 Al at 1.93 to 1.94 Å", "spin_on_each_atom": {"HSE06": -0.018, "DD-PBE0": -0.015, "r²SCAN": -0.004, "PBEsol": 0.011, "PBEsol on the mesh": 0.011}, "spin_in_its_sphere_in_HSE06": {"s": -0.003, "p": -0.024}, "isotropic_a_MHz": {"HSE06": -4.0, "DD-PBE0": -3.94, "r²SCAN": -2.67, "PBEsol": -3.08, "PBEsol on the mesh": -3.1}, "core's_part_of_a_in_HSE06_MHz": 0.76, "axial_b_MHz": {"HSE06": -1.2, "DD-PBE0": -1.17, "r²SCAN": -1.05, "PBEsol": -0.89, "PBEsol on the mesh": -0.9}, "principal_values_in_HSE06_MHz": [-6.39, -3.19, -2.41], "axis_of_b_in_HSE06": "0.83 0.48 0.30", "quadrupole_coupling_eQVzz/h_MHz": {"HSE06": 0.72, "DD-PBE0": 0.71, "r²SCAN": 0.73, "PBEsol": 0.6, "PBEsol on the mesh": 0.59}, "η_in_HSE06": 0.35}, {"nucleus": "¹⁴N", "count": 1, "place_Å": "0.00 0.00 1.89", "from_the_nearest_atom_with_the_most_spin_Å": 1.89, "neighbours": "1 Cr at 1.89 Å and 3 Al at 1.93 Å", "spin_on_each_atom": {"HSE06": -0.006, "DD-PBE0": -0.004, "r²SCAN": 0.01, "PBEsol": 0.022, "PBEsol on the mesh": 0.022}, "spin_in_its_sphere_in_HSE06": {"s": -0.003, "p": -0.017}, "isotropic_a_MHz": {"HSE06": -3.8, "DD-PBE0": -3.75, "r²SCAN": -2.23, "PBEsol": -3.02, "PBEsol on the mesh": -3.04}, "core's_part_of_a_in_HSE06_MHz": 0.48, "axial_b_MHz": {"HSE06": -1.2, "DD-PBE0": -1.18, "r²SCAN": -0.99, "PBEsol": -0.96, "PBEsol on the mesh": -0.96}, "principal_values_in_HSE06_MHz": [-6.21, -2.6, -2.6], "axis_of_b_in_HSE06": "0.00 0.00 1.00", "quadrupole_coupling_eQVzz/h_MHz": {"HSE06": 0.86, "DD-PBE0": 0.86, "r²SCAN": 0.85, "PBEsol": 0.75, "PBEsol on the mesh": 0.74}, "η_in_HSE06": 0.0}, {"nucleus": "²⁷Al", "count": 1, "place_Å": "0.00 0.00 -4.95", "from_the_nearest_atom_with_the_most_spin_Å": 4.95, "neighbours": "4 N at 1.88 to 1.92 Å", "spin_on_each_atom": {"HSE06": 0.0, "DD-PBE0": 0.0, "r²SCAN": 0.0, "PBEsol": 0.0, "PBEsol on the mesh": 0.0}, "isotropic_a_MHz": {"HSE06": 0.19, "DD-PBE0": 0.18, "r²SCAN": 0.09, "PBEsol": 0.2, "PBEsol on the mesh": 0.2}, "axial_b_MHz": {"HSE06": 0.16, "DD-PBE0": 0.16, "r²SCAN": 0.14, "PBEsol": 0.15, "PBEsol on the mesh": 0.15}, "principal_values_in_HSE06_MHz": [0.51, 0.04, 0.04], "axis_of_b_in_HSE06": "0.00 0.00 1.00", "quadrupole_coupling_eQVzz/h_MHz": {"HSE06": 3.6, "DD-PBE0": 3.6, "r²SCAN": 3.51, "PBEsol": 3.45, "PBEsol on the mesh": 3.41}, "η_in_HSE06": 0.0}], "agreement_between_methods": {"about": "Each is against HSE06. The overlap is 1 − Σ|s − s′|/Σ(|s| + |s′|) over all atoms, and is 1 where their spins are the same. The counts and the mean are over the shells above that have a principal value of 5 MHz or more in HSE06, and the mean is of the changes' sizes, in the principal value whose axis lies nearest to that of HSE06's largest. DD-PBE0 has nearly HSE06's share of exact exchange in this host, so their agreement is little test.", "DD-PBE0": {"overlap_of_the_atoms'_spins": 0.99, "shells_with_the_same_sign_of_a": "6 of 6", "same_strongest_shell": true, "mean_change_in_the_largest_principal_value_percent": 1}, "r²SCAN": {"overlap_of_the_atoms'_spins": 0.97, "shells_with_the_same_sign_of_a": "6 of 6", "same_strongest_shell": true, "mean_change_in_the_largest_principal_value_percent": 19}, "PBEsol": {"overlap_of_the_atoms'_spins": 0.93, "shells_with_the_same_sign_of_a": "6 of 6", "same_strongest_shell": true, "mean_change_in_the_largest_principal_value_percent": 17}}, "host_crystal": {"space_group": "P6_3mc", "primitive_cell_Å": ["3.1071 0.0000 0.0000", "-1.5536 2.6908 0.0000", "0.0000 0.0000 4.9789"], "supercell_matrix": [[-4, 0, 0], [1, -2, 2], [2, 5, 0]], "nearest_image_Å": 12.4}, "run_times": ["a rough start in PBEsol or PBEsol+U, an HSE06 relaxation, and the couplings in HSE06 and then in the three other methods, and in PBEsol on a mesh, in VASP (160 atoms): 4,843 s on 16 vCPUs (Intel Xeon)."]}